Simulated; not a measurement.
{"material": "amorphous Ta₃₈Si₃₀Zr₂₂Y₁₀ oxide", "nominal_atomic_percent": {"O": 68.15, "Si": 9.55, "Ta": 12.1, "Y": 3.18, "Zr": 7.01}, "how_its_cells_were_made": "The learned potential PET-MAD-S 1.6 cooled 6 melts of about 100 atoms (starting temperature 4200 to 4400 K) at 92 to 98 K/ps, with its pressure corrected to DFT's, to 45% of their starting temperature, and then to 300 K in a few ps. VASP, in r²SCAN+rVV10 without spin, then relaxed each glass's atoms and volume at 0 K. Springs kept the hot anions from pairing. So fast a quench leaves more disorder than a real glass has, and the composition may really crystallise or unmix.", "cell": "Number 2 of 6. One cell's values scatter about the glass's.", "atoms_in_the_cell": {"O": 68, "Si": 9, "Ta": 12, "Y": 4, "Zr": 7}, "structure": {"method": "A learned potential's quench, last relaxed in r²SCAN+rVV10 by our DFT code.", "cubic_cell_side_angstrom": 10.96, "positions_angstrom": {"O": [[8.02, 2.79, 2.89], [8.69, 1.44, 9.49], [10.71, 5.73, 6.96], [0.72, 3.31, 3.19], [6.74, 2.61, 10.64], [3.21, 7.1, 3.92], [9.82, 5.02, 9.42], [4.7, 2.19, 6.51], [7.99, 1.18, 5.4], [7.97, 6.4, 6.57], [4.16, 10.31, 2.11], [6.68, 9.81, 2.56], [2.11, 10.4, 0.27], [5.45, 0.76, 4.53], [0.25, 9.63, 9.77], [8.07, 8.55, 4.7], [0.69, 0.43, 2.45], [7.75, 4.95, 0.8], [9.31, 10.83, 3.51], [2.33, 0.62, 5.84], [4.26, 9.43, 5.13], [7.68, 7.34, 2.11], [8.11, 9.82, 9.64], [7.18, 4.85, 8.74], [1.48, 4.28, 9.76], [5.12, 4.83, 10.35], [9.89, 10.62, 6.29], [3.57, 3.03, 9.34], [3.37, 8.48, 9.2], [1.83, 9.51, 4.06], [10.36, 5.24, 1.95], [6.03, 7.28, 10.06], [1.76, 0.83, 8.92], [10.27, 1.83, 4.71], [1.02, 5.8, 3.91], [10.36, 8.02, 3.34], [0.04, 1.16, 10.81], [4.28, 10.6, 7.66], [3.23, 7.49, 6.51], [5.54, 7.17, 4.99], [5.14, 7.89, 1.45], [9.76, 3.27, 0.28], [10.7, 2.67, 8.62], [5.23, 4.53, 7.2], [6.0, 1.25, 1.44], [0.48, 7.94, 5.91], [6.48, 3.67, 5.04], [8.52, 0.62, 0.98], [9.52, 9.16, 0.94], [5.63, 5.34, 2.09], [5.62, 7.44, 7.6], [6.99, 9.47, 7.07], [3.0, 4.32, 1.43], [2.91, 1.2, 3.29], [6.35, 0.68, 8.88], [3.9, 4.25, 4.83], [10.88, 7.07, 10.82], [2.76, 6.52, 0.08], [8.58, 3.29, 6.75], [9.82, 7.92, 8.23], [1.36, 7.31, 8.35], [8.39, 7.0, 10.65], [4.91, 3.08, 2.78], [1.68, 8.44, 1.82], [3.58, 5.9, 8.63], [1.6, 3.12, 6.33], [9.58, 4.44, 4.37], [5.85, 10.06, 0.08]], "Si": [[4.05, 7.82, 5.14], [9.42, 0.43, 5.0], [5.03, 3.67, 5.84], [2.97, 7.34, 8.1], [10.88, 4.73, 3.39], [5.49, 9.45, 1.57], [1.06, 0.06, 10.13], [0.06, 7.26, 7.34], [10.01, 2.25, 9.99]], "Ta": [[2.11, 10.27, 2.36], [9.47, 8.57, 10.15], [6.57, 6.63, 0.88], [7.02, 7.88, 6.02], [4.11, 0.22, 5.99], [9.61, 5.46, 0.2], [4.78, 1.19, 2.91], [0.99, 7.76, 4.1], [5.64, 5.91, 8.71], [7.15, 0.68, 10.76], [3.1, 4.74, 10.52], [8.28, 3.08, 4.89]], "Y": [[5.62, 2.79, 8.74], [10.0, 1.73, 2.07], [5.56, 9.33, 8.9], [8.31, 0.13, 7.69]], "Zr": [[6.61, 3.4, 1.56], [3.85, 5.14, 3.03], [8.59, 9.07, 2.78], [9.0, 5.01, 7.63], [1.73, 2.77, 8.33], [1.7, 8.12, 10.76], [1.39, 2.07, 4.74]]}}, "density": {"method": "The volume that VASP's r²SCAN+rVV10 gave after the learned potential's quench.", "known_error": "It was 4% from the measured density (root mean square) in 45 oxide glasses and dense films.", "g_per_cm3": 5.68}, "thermal_conductivity": {"method": "Calculated by the harmonic theory of Allen and Feldman, in r²SCAN+rVV10 without spin, by our plane-wave PAW DFT code. That relaxed the cell's atoms again at its volume, to 0.003 eV/Å, and found its force constants by perturbation theory, at 500 eV and Γ. They were interpolated to 4×4×4 wavevectors, with the long-ranged forces of the Born charges. A mode's diffusivity sums its couplings to the others by the heat flux, and we gave that sum's delta function a Gaussian's standard deviation of 1.2 meV, which is four spacings of the lower half of the modes. The modes have Bose–Einstein statistics, and the structure is frozen at every temperature. Anharmonicity, the long free paths of sound waves, any electrons' heat and a film's interfaces are left out.", "known_error": "It usually reads low, and it failed its check on films. For about 55 bulk oxide glasses at room temperature, it gave a median 0.8 of the measured value, and 0.65 to 1.1 for eight in ten. About a quarter of those were measured as diffusivities, which we multiplied by our own heat capacities. For 19 oxide and nitride films the median was 0.8 too, but that range was 0.5 to 1.6, and it predicted the changes between one laboratory's films no better than assuming none. In–Zn and In–Ga–Zn oxides read 0.45 to 0.75, and no oxide of Hf or Zr could be checked. Other temperatures are nearly unchecked, and the cold values can be much lower still, as Si₃N₄'s was at 100 K.", "cautions": ["Some of these results are doubtful; see the notes after them."], "at_300_k_w_per_m_k": 0.727, "along_x_y_and_z_at_300_k_w_per_m_k": [0.66, 0.754, 0.768], "by_temperature_w_per_m_k": {"100 K": 0.389, "150 K": 0.518, "200 K": 0.609, "250 K": 0.677, "300 K": 0.727, "400 K": 0.796, "500 K": 0.838, "600 K": 0.864}, "notes_on_the_results": {"cautions": ["In this cell, some interpolated modes away from Γ are imaginary, and are left out."]}}, "dielectric_response": {"method": "Perturbation theory in r²SCAN+rVV10 by our DFT code, on a shifted 2×2×2 mesh, with the ions' part from the harmonic modes at Γ. One soft mode can dominate that part in a cell.", "known_error": "These weren't themselves checked against measurements. In 356 oxide cells both constants were a median 2% above those of a method in VASP, whose static constant erred by about 25% against measured oxides. That one was 1.6 to 1.8 times too high for five of nine films with much La or Zr, and only 0.4 to 0.6 of the four highest measured constants, those of Nb₂O₅, SrTa₂O₆, LaLuO₃ and a bismuth borate.", "electronic_dielectric_constant": 3.77, "static_dielectric_constant": 15.4, "mean_born_charges_e": {"O": -2.24, "Si": 3.63, "Ta": 5.54, "Y": 4.0, "Zr": 5.29}}, "run_times": ["r²SCAN+rVV10 relaxation, perturbation theory with a field and Allen–Feldman sums in our DFT code (100 atoms): 505 s on 16 vCPUs (AMD EPYC)."]}